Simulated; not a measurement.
{"material": "amorphous In₅₅Zn₃₁Al₁₄ oxide", "family": "amorphous oxide semiconductors", "design": {"base": "In", "second": "Al", "second_percent": 14, "third": "Zn", "third_percent": 31, "fourth": null, "fourth_percent": 0}, "nominal_atomic_percent": {"Al": 5.97, "In": 23.45, "O": 57.36, "Zn": 13.22}, "method": "The learned potential PET-MAD-S 1.6 cooled 6 melts of about 101 atoms (starting temperature 3100 to 3300 K) at 67 to 220 K/ps, with its pressure corrected to DFT's, to 45% of their starting temperature, and then to 300 K in a few ps. r²SCAN+rVV10 then relaxed each glass's atoms and volume at 0 K. Springs kept the hot anions from pairing. So fast a quench leaves more disorder than a real glass has, and the composition may really crystallise or unmix. VASP then calculated the cells in r²SCAN+rVV10 at one k-point, without spin. A cell counts as relaxed if no force is over 0.15 eV/Å. A learned potential proposes how the ions follow a strain or a field, and directions in which it slides are pinned. That can leave one cell's modulus a fifth too high. The moduli are Voigt's averages, an upper bound. Neighbours are counted within 1.32 times the cation's usual distance to its three nearest anions, and their means are over the cations. The mean bond length averages each kind of bond's median. The formation energy is from the elements' crystals and molecules, whose runs had their own cutoff and k-meshes, with no correction. The electrons' responses are plain r²SCAN's. ε∞ is from our DFT code, by perturbation theory on a 3×3×3 mesh, with the cells as VASP had relaxed them. The ions' part of κ is VASP's, with Born charges from a finite field at one k-point. The spectrum is VASP's, of independent electrons on a 3×3×3 mesh, with the empty bands raised by HSE06's shift. Tauc's line is fitted where α is 30,000 to 200,000 per cm, and no gap is given where it ends well below the cells' lowest transitions. The index is at 633 nm, from our DFT code's ε∞, with that spectrum's dispersion.", "check_against_measurements": {"summary": "Against measurements on dense films and bulk glasses of oxides and oxynitrides, this method's mean error, and its root-mean-square error in a change, were: density 1% low and 5% (45 cases); Young's modulus 18% low and 21% (29 cases); index 1% high and 3% (34 cases); dielectric constant κ 3% low and 37% (76 cases); Tauc gap 13% low and 23% (31 cases, and 1 with no value). Over amorphous materials of all sorts, they were 1% high and 2% for 50 bond lengths, and 1% high and 13% for 53 coordination numbers. No formation energy or thermal conductivity was compared. Those cases had ε∞ from VASP's finite field at one k-point, so the index and κ with our DFT code's ε∞ haven't been compared with measurements.", "properties": {"density": {"bar": "met", "least_change_taken_as_resolved": "12%"}, "Young's modulus": {"bar": "missed, with an error in a change of 21% (23% among films), against a bar of 11% and 64% for predicting no change", "least_change_taken_as_resolved": "26%"}, "refractive index": {"bar": "missed, with an error in a change of 4.1% among films, against a bar of 3.5% and 19% for predicting no change", "least_change_taken_as_resolved": "7%"}, "dielectric constant κ": {"bar": "missed, with an error in a change of 37% (45% among films), against a bar of 15% and 90% for predicting no change", "least_change_taken_as_resolved": "57%"}, "mean bond length": {"bar": "missed, with an error in a change of 2.7% among films, against a bar of 2% and 22% for predicting no change", "least_change_taken_as_resolved": "4%"}, "mean coordination number": {"bar": "missed, with an error in a change of 13% (15% among films), against a bar of 10% and 69% for predicting no change", "least_change_taken_as_resolved": "17%"}}}, "density_g_per_cm3": {"mean": 6.105, "standard_error": 0.053, "cells": 6}, "youngs_modulus_gpa": {"mean": 107.125, "standard_error": 4.851, "cells": 6}, "refractive_index": {"mean": 2.109, "standard_error": 0.008, "cells": 4}, "static_dielectric_constant": {"mean": 14.518, "standard_error": 0.258, "cells": 4}, "mean_coordination": {"mean": 5.047, "standard_error": 0.052, "cells": 6}, "mean_bond_length_angstrom": {"mean": 2.07, "standard_error": 0.004, "cells": 6}, "formation_energy_ev_per_atom": {"mean": -1.92, "standard_error": 0.005, "cells": 6}, "reuss_lower_bound_on_youngs_modulus_gpa": 97.141, "neighbours": {"Al": {"O": {"number": 4.5, "median_distance_angstrom": 1.799}}, "In": {"O": {"number": 5.57, "median_distance_angstrom": 2.158}}, "O": {"Al": {"number": 0.467, "median_distance_angstrom": 1.799}, "In": {"number": 2.28, "median_distance_angstrom": 2.158}, "Zn": {"number": 1.006, "median_distance_angstrom": 1.996}}, "Zn": {"O": {"number": 4.362, "median_distance_angstrom": 1.996}}}, "notes_on_the_results": {"remarks": ["1 of the 6 melts showed Bragg peaks at first, and ended amorphous only when cooled again, faster.", "HSE06's highest filled and lowest empty levels at Γ, which may be a defect's, lie 2.15, 2.25, 2.20, 2.18 eV apart in the cells. It puts the six levels on each side of the gap 1.16 eV further apart, on average, than r²SCAN does.", "No Tauc gap is given, since the fitted line ends below the cells' lowest transitions.", "The cells' own indices are 2.086, 2.107, 2.119, 2.122, and those cells' mean density is 6.066 g/cm³."]}, "run_times": ["r²SCAN response to a field in our DFT code, 4 runs (101 to 103 atoms): 27 to 34 s each on one H100."]}